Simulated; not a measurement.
{"material": "P6₃/mcm Y₅Si₃(0001) on R-3m Pt₂Te₃(0001)", "family": "joints between two conductors", "design": {"substrate": "Pt2Te3", "film": "Y5Si3", "fit": 1}, "method": "One abrupt interface between two stoichiometric slabs in vacuum, at 0 K, with the film strained to the substrate. Indices are on the axes of each space group's standard setting. Each crystal was relaxed beforehand in r²SCAN+rVV10 in VASP. The learned potential PET-MAD ranked its faces and endings, and with D3 chose the arrangement, and but for magnetic metals and some other magnets set the film's thinning and inner displacements and each slab's far face, which DFT holds as they are. r²SCAN+rVV10 in our DFT code (PAW, 480 eV, dipole correction) relaxed up to 6 Å on each side of the interface, and the same atoms of each slab alone, for up to three pairs of endings. The values are those of the pair with the highest work of separation less the cost of its two cuts, which is the potential's less what the bare slabs gain in DFT.", "check_against_measurements": {"summary": "The works were compared with published values for 30 pairs. The 6 pairs of solid elements, whose values rest on estimated surface energies, were 0.27 J/m² off (root mean square), but the 24 of a metal on a carbide, nitride or boride, mostly measured as liquid drops and then raised by 28% (the median by which the solid metals' calculated surface energies exceed their liquids' measured surface tensions), were 1.3 J/m² too high on average, and their differences hardly beat predicting none (1.15 against 1.26 J/m²). The work functions of 41 faces, nearly all of elements, were 0.31 eV off, and 0.11 eV too low on average. Works between other compounds, and the distance, are unchecked. About a fifth of the library was added after this comparison: most of its magnets, ordered alloys and semimetals, every crystal of over 24 atoms, and those with Pr, Nd or a noble gas.", "properties": {"work of separation": {"bar": "missed, with an error in a change of 1.18 J/m², against a bar of 0.45 and 1.44 for predicting no change", "least_change_taken_as_resolved": "1.45 J/m²"}, "contact potential": {"bar": "missed, with an error in a change of 0.41 eV, against a bar of 0.30 and 0.82 for predicting no change", "least_change_taken_as_resolved": "0.45 eV"}}}, "warnings": ["Nothing tests how far the two crystals would react in time, or whether this interface could be grown. Other faces, endings or oxygen contents can give very different values."], "substrate": {"formula": "Pt2Te3", "space_group": "R-3m", "lattice_lengths_A": [4.014, 4.014, 51.778], "face": "(0001)", "cells_in_the_ending": 1, "outer_planes_before_relaxing": "Te, Pt at 1.4 Å, Te at 2.7 Å", "on_the_relaxed_bare_face": "each element's outermost atom lies at a depth of 0.0 Å for Te and 1.4 Å for Pt", "bare_work_function_eV": 4.68}, "film": {"formula": "Y5Si3", "space_group": "P6_3/mcm", "lattice_lengths_A": [8.437, 8.437, 6.378], "face": "(0001)", "cells_in_the_ending": 1, "outer_planes_before_relaxing": "Y₂, Y₃Si₃ at 1.6 Å", "on_the_relaxed_bare_face": "each element's outermost atom lies at a depth of 0.0 Å for Y and 1.4 Å for Si", "note": "The lattice lengths are the unstrained crystal's, and the bare levels the strained film's.", "bare_work_function_eV": 2.55}, "fit": "1 cell of Y₅Si₃(0001) on 4 of Pt₂Te₃(0001), with [2-1-10] along [1-210], in 55.8 Å² and 72 atoms; the film is strained by −4.9% and −4.9% in the plane and +2.9% along its normal", "values": {"work_of_separation_J_per_m2": 1.75, "shortest_distance_across_A": 2.93, "contact_potential_eV": -2.14}, "standard_errors": {}, "definitions": {"work_of_separation_J_per_m2": "The energy to part the interface into two relaxed slabs, with the film still strained.", "shortest_distance_across_A": "The shortest distance between an atom of the substrate and one of the film.", "contact_potential_eV": "The film's work function less the substrate's, on the bare faces that join."}, "search": ["the learned potential PET-MAD, with D3's dispersion, relaxed 32 placings of 3 pairs of endings, and has a work of separation of 2.00 J/m² for this one", "Pt₂Te₃ ends, before relaxing and in one cell of its face, in Te, Pt at 1.4 Å, Te at 2.7 Å", "Y₅Si₃ ends, before relaxing and in one cell of its face, in Y₂, Y₃Si₃ at 1.6 Å"], "other_endings": ["in the same DFT with Y₅Si₃ ending in Y, Y₃Si₃ at 1.6 Å (the cut goes through a plane of Y₂, and leaves it partly filled, with Y), which ranks 0.36 J/m² behind: contact potential −2.28 eV and work of separation 1.46 J/m², with a bare work function of 2.40 eV for Y₅Si₃ and Y–Te nearest across (its joined cell's furthest atom, of Y, moved 1.25 Å; less sure, for a rearranged joined cell)", "in the same DFT with Y₅Si₃ ending in Y₃Si₃, Y₂ at 1.6 Å, which ranks 0.54 J/m² behind: contact potential −1.41 eV and work of separation 1.23 J/m², with a bare work function of 3.27 eV for Y₅Si₃ and Y–Te nearest across (its joined cell's furthest atom, of Y, moved 1.06 Å)"], "bonding": "shortest distance across 2.93 Å (Y–Te, the film's atom first); contacts within 1.17 times their covalent radii and 0.7 Å of both atoms' shortest: Y–Te 17.9 per nm² at 2.93–3.30 Å, Y–Pt 3.6 per nm² at 3.18–3.30 Å", "structure": {"cell_A": [[8.027, 0.0, 0.0], [-4.014, 6.952, 0.0], [0.0, 0.0, 43.2]], "symbols": "Te Pt Te Te Pt Pt Te Te Pt Te Te Pt Te Te Pt Pt Te Te Pt Te Te Pt Te Te Pt Pt Te Te Pt Te Te Pt Te Te Pt Pt Te Te Pt Te Y Y Y Si Si Si Y Y Y Y Y Si Si Si Y Y Y Y Y Si Si Si Y Y Y Y Y Si Si Si Y Y", "substrate_atoms": 40, "positions_from_the_learned_potential_A": [[-0.01, 2.31, 7.54], [2.0, 1.15, 8.93], [4.0, 6.95, 10.31], [0.0, 2.32, 13.0], [2.01, 1.16, 14.21], [2.01, 3.48, 15.68], [-0.0, 2.32, 16.88], [2.19, 1.23, 19.4], [0.03, 0.06, 20.65], [-0.12, 2.24, 22.06], [-2.02, 5.79, 7.54], [-0.01, 4.63, 8.93], [6.01, 3.47, 10.31], [-2.01, 5.79, 13.0], [0.0, 4.63, 14.21], [-0.0, 6.95, 15.68], [-2.01, 5.79, 16.88], [0.02, 4.69, 19.61], [-1.99, 3.52, 20.81], [-2.2, 6.49, 22.57], [4.0, 2.31, 7.54], [6.01, 1.15, 8.93], [-0.01, 6.95, 10.31], [4.01, 2.32, 13.0], [6.02, 1.16, 14.21], [6.02, 3.48, 15.68], [4.01, 2.32, 16.88], [5.98, 0.93, 19.35], [4.07, 0.01, 20.98], [4.26, 2.31, 22.32], [2.0, 5.79, 7.54], [4.0, 4.63, 8.93], [2.0, 3.47, 10.31], [2.01, 5.79, 13.0], [4.01, 4.63, 14.21], [4.01, 6.95, 15.68], [2.01, 5.79, 16.88], [4.0, 4.65, 19.6], [2.04, 3.46, 21.03], [1.52, 5.55, 23.07], [-0.09, 6.69, 35.65], [7.06, 1.55, 35.66], [3.05, 4.87, 35.66], [-2.94, 6.69, 35.49], [0.46, 4.02, 35.49], [4.47, 2.41, 35.5], [-2.01, 4.37, 34.13], [2.0, 2.06, 34.13], [3.94, 6.69, 32.45], [1.03, 5.01, 32.44], [5.05, 1.42, 32.44], [-1.2, 6.69, 32.46], [-0.41, 2.51, 32.46], [3.61, 3.92, 32.45], [2.0, 2.05, 30.83], [-2.01, 4.37, 30.83], [0.08, 6.7, 29.35], [6.97, 1.43, 29.1], [2.96, 5.0, 29.13], [-2.83, 6.69, 29.42], [0.39, 3.91, 29.1], [4.4, 2.52, 29.08], [-2.1, 4.6, 27.44], [1.91, 1.82, 27.46], [3.81, 6.64, 24.87], [0.95, 5.06, 26.19], [4.94, 1.42, 26.09], [-1.36, 6.7, 25.61], [-0.46, 2.44, 26.03], [3.56, 3.96, 26.07], [1.98, 2.54, 24.11], [-1.73, 3.97, 23.97]], "relaxed_positions_A": [[-0.01, 2.31, 7.54], [2.0, 1.15, 8.93], [4.0, 6.95, 10.31], [0.0, 2.32, 13.0], [2.01, 1.16, 14.21], [2.01, 3.48, 15.68], [0.0, 2.32, 16.88], [2.15, 1.17, 19.38], [-0.01, 0.07, 20.71], [-0.12, 2.29, 22.03], [-2.02, 5.79, 7.54], [-0.01, 4.63, 8.93], [6.01, 3.47, 10.31], [-2.01, 5.79, 13.0], [0.0, 4.63, 14.21], [0.0, 6.95, 15.68], [-2.01, 5.79, 16.88], [0.01, 4.69, 19.65], [-2.01, 3.58, 20.86], [-2.22, 6.58, 22.63], [4.0, 2.31, 7.54], [6.01, 1.15, 8.93], [-0.01, 6.95, 10.31], [4.01, 2.32, 13.0], [6.02, 1.16, 14.21], [6.02, 3.48, 15.68], [4.01, 2.32, 16.88], [5.96, 0.89, 19.38], [4.03, 0.02, 20.98], [4.23, 2.33, 22.3], [2.0, 5.79, 7.54], [4.0, 4.63, 8.93], [2.0, 3.47, 10.31], [2.01, 5.79, 13.0], [4.01, 4.63, 14.21], [4.01, 6.95, 15.68], [2.01, 5.79, 16.88], [3.99, 4.68, 19.62], [2.02, 3.45, 20.97], [1.48, 5.59, 23.22], [-0.08, 6.68, 35.74], [7.07, 1.55, 35.74], [3.06, 4.87, 35.75], [-2.93, 6.68, 35.57], [0.47, 4.01, 35.57], [4.48, 2.4, 35.58], [-2.0, 4.36, 34.22], [2.01, 2.05, 34.21], [3.95, 6.68, 32.53], [1.04, 5.01, 32.53], [5.06, 1.41, 32.52], [-1.19, 6.68, 32.54], [-0.4, 2.51, 32.54], [3.62, 3.91, 32.54], [2.01, 2.05, 30.92], [-2.0, 4.37, 30.92], [0.06, 6.69, 29.43], [6.97, 1.41, 29.14], [2.97, 5.0, 29.2], [-2.82, 6.69, 29.48], [0.39, 3.9, 29.15], [4.41, 2.53, 29.14], [-2.1, 4.61, 27.5], [1.94, 1.8, 27.52], [3.81, 6.64, 24.97], [0.96, 5.04, 26.29], [4.96, 1.41, 26.1], [-1.35, 6.69, 25.67], [-0.45, 2.48, 26.08], [3.57, 3.93, 26.11], [1.96, 2.56, 24.14], [-1.72, 4.02, 24.0]], "largest_force_eV_per_A": 0.041}, "run_times": ["structure search with the learned potential PET-MAD and D3 (72 atoms): 116 s on 16 vCPUs (AMD EPYC).", "r²SCAN+rVV10 relaxation of a slab in our DFT code, 7 runs (32 to 72 atoms): 28 to 195 s each on 16 vCPUs (AMD EPYC, Intel Xeon).", "r²SCAN+rVV10 single point of a slab in our DFT code, 7 runs (32 to 72 atoms): 60 to 399 s each on 16 vCPUs (AMD EPYC, Intel Xeon)."]}